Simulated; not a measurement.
{"material": "I4/m Ti₅Te₄(100) on Im-3m Cr(110)", "family": "joints between two conductors", "design": {"substrate": "Cr", "film": "Ti5Te4", "fit": 1}, "method": "One abrupt interface between two stoichiometric slabs in vacuum, at 0 K, with the film strained to the substrate. Indices are on the axes of each space group's standard setting. Each crystal was relaxed beforehand in r²SCAN+rVV10 in VASP. The learned potential PET-MAD ranked its faces and endings, and with D3 chose the arrangement, and but for magnetic metals and some other magnets set the film's thinning and inner displacements and each slab's far face, which DFT holds as they are. r²SCAN+rVV10 in our DFT code (PAW, 480 eV, dipole correction) relaxed up to 6 Å on each side of the interface, and the same atoms of each slab alone, for up to three pairs of endings. The values are those of the pair with the highest work of separation less the cost of its two cuts, which is the potential's less what the bare slabs gain in DFT.", "check_against_measurements": {"summary": "The works were compared with published values for 30 pairs. The 6 pairs of solid elements, whose values rest on estimated surface energies, were 0.27 J/m² off (root mean square), but the 24 of a metal on a carbide, nitride or boride, mostly measured as liquid drops and then raised by 28% (the median by which the solid metals' calculated surface energies exceed their liquids' measured surface tensions), were 1.3 J/m² too high on average, and their differences hardly beat predicting none (1.15 against 1.26 J/m²). The work functions of 41 faces, nearly all of elements, were 0.31 eV off, and 0.11 eV too low on average. Works between other compounds, and the distance, are unchecked. About a fifth of the library was added after this comparison: most of its magnets, ordered alloys and semimetals, every crystal of over 24 atoms, and those with Pr, Nd or a noble gas.", "properties": {"work of separation": {"bar": "missed, with an error in a change of 1.18 J/m², against a bar of 0.45 and 1.44 for predicting no change", "least_change_taken_as_resolved": "1.45 J/m²"}, "contact potential": {"bar": "missed, with an error in a change of 0.41 eV, against a bar of 0.30 and 0.82 for predicting no change", "least_change_taken_as_resolved": "0.45 eV"}}}, "warnings": ["r²SCAN makes chromium's moments several times too large, and its real order is a spin-density wave, so these values needn't be real chromium's.", "Chromium's calculated lattice constant is 2.3% over the measured one, so the strains aren't real chromium's.", "Nothing tests how far the two crystals would react in time, or whether this interface could be grown. Other faces, endings or oxygen contents can give very different values."], "caution": "Some of these results are doubtful; see the notes after them.", "substrate": {"formula": "Cr", "space_group": "Im-3m", "lattice_lengths_A": [2.951, 2.951, 2.951], "face": "(110)", "cells_in_the_ending": 1, "outer_planes_before_relaxing": "Cr₂, Cr₂ at 2.1 Å", "space_group_note": "The group is that without the spins. The cell was relaxed in a magnetic order of lower symmetry.", "bare_work_function_eV": 4.78}, "film": {"formula": "Ti5Te4", "space_group": "I4/m", "lattice_lengths_A": [10.152, 10.152, 3.738], "face": "(100)", "cells_in_the_ending": 1, "outer_planes_before_relaxing": "Te, Ti at 0.9 Å, Ti at 1.6 Å, Te at 2.2 Å", "on_the_relaxed_bare_face": "each element's outermost atom lies at a depth of 0.0 Å for Te and 1.2 Å for Ti", "note": "The lattice lengths are the unstrained crystal's, and the bare levels the strained film's.", "bare_work_function_eV": 3.69}, "fit": "2 cells of Ti₅Te₄(100) on 6 of Cr(110), with [001] along [1-12], in 73.9 Å² and 126 atoms; the film is strained by +0.7% and −3.3% in the plane and +0.9% along its normal", "values": {"work_of_separation_J_per_m2": 1.78, "shortest_distance_across_A": 2.43, "contact_potential_eV": -1.09}, "standard_errors": {}, "definitions": {"work_of_separation_J_per_m2": "The energy to part the interface into two relaxed slabs, with the film still strained.", "shortest_distance_across_A": "The shortest distance between an atom of the substrate and one of the film.", "contact_potential_eV": "The film's work function less the substrate's, on the bare faces that join."}, "search": ["the learned potential PET-MAD, with D3's dispersion, relaxed 32 placings, and has a work of separation of 2.01 J/m² for this one", "Cr ends, before relaxing and in one cell of its face, in Cr₂, Cr₂ at 2.1 Å", "Ti₅Te₄ ends, before relaxing and in one cell of its face, in Te, Ti at 0.9 Å, Ti at 1.6 Å, Te at 2.2 Å", "the potential has no spin, and was given V in place of Cr", "in the search, magnetic Cr kept its bulk's structure throughout"], "other_endings": [], "bonding": "shortest distance across 2.43 Å (Ti–Cr, the film's atom first); contacts within 1.17 times their covalent radii and 0.7 Å of both atoms' shortest: Ti–Cr 17.6 per nm² at 2.43–3.11 Å, Te–Cr 8.1 per nm² at 2.68–3.16 Å", "magnetism": ["bulk Cr is antiferromagnetic, with 2.7 µB on Cr, which came lowest from 3 collinear starts in VASP's r²SCAN before it was relaxed, by 293 meV for each magnetic atom; longer and non-collinear orders weren't tried, and the real crystal's may differ", "in our DFT code's spheres, which differ from VASP's, its magnetic atoms nearest the interface have 2.5 to 3.0 µB on Cr, against 3.0 µB on Cr at the bare face; inside the slab they have 2.5 µB on Cr", "Cr's cells are counted as magnetic ones, and its slab's moments needn't cancel", "with spins started as in the bulk, the joined cell has −3.7 µB, and its parts 0.0"], "moments_of_the_structures_atoms_bohr_magnetons": [3.01, -3.01, 2.53, -2.53, 2.49, -2.49, 2.48, -2.49, 2.42, -2.59, 2.94, -2.86, 3.01, -3.01, 2.53, -2.53, 2.48, -2.5, 2.47, -2.49, 2.46, -2.45, 2.66, -2.71, 3.01, -3.01, 2.53, -2.53, 2.49, -2.49, 2.47, -2.47, 2.33, -2.46, 2.78, -2.57, 3.01, -3.01, 2.53, -2.53, 2.49, -2.49, 2.48, -2.48, 2.5, -2.49, 2.68, -2.95, 3.01, -3.01, 2.53, -2.53, 2.49, -2.49, 2.48, -2.48, 2.45, -2.54, 2.8, -2.69, 3.01, -3.01, 2.53, -2.53, 2.48, -2.49, 2.47, -2.49, 2.37, -2.54, 2.59, -2.54, 0.0, -0.77, -0.71, -0.0, -0.21, 0.0, 0.57, 0.47, -0.01, -0.02, -0.42, -0.37, -0.01, 0.07, 0.0, -0.35, 0.65, 0.01, 0.0, 0.12, -0.63, 0.01, 0.69, -0.01, -0.6, 0.56, -0.0, 0.0, -0.76, -0.71, -0.0, -0.2, -0.0, 0.59, 0.49, -0.01, -0.02, 0.39, 0.2, -0.01, 0.03, 0.01, 0.54, -0.61, -0.0, -0.01, -0.52, 0.67, 0.0, -0.47, -0.0, -1.05, 0.1, 0.0], "structure": {"cell_A": [[5.902, 4.173, 0.0], [-5.902, 8.346, 0.0], [0.0, 0.0, 40.96]], "symbols": "Cr Cr Cr Cr Cr Cr Cr Cr Cr Cr Cr Cr Cr Cr Cr Cr Cr Cr Cr Cr Cr Cr Cr Cr Cr Cr Cr Cr Cr Cr Cr Cr Cr Cr Cr Cr Cr Cr Cr Cr Cr Cr Cr Cr Cr Cr Cr Cr Cr Cr Cr Cr Cr Cr Cr Cr Cr Cr Cr Cr Cr Cr Cr Cr Cr Cr Cr Cr Cr Cr Cr Cr Te Ti Ti Te Ti Te Ti Ti Te Te Ti Ti Te Ti Te Ti Ti Te Te Ti Ti Te Ti Te Ti Ti Te Te Ti Ti Te Ti Te Ti Ti Te Te Ti Ti Te Ti Te Ti Ti Te Te Ti Ti Te Ti Te Ti Ti Te", "substrate_atoms": 72, "positions_from_the_learned_potential_A": [[-2.95, 6.26, 6.51], [-1.48, 4.17, 6.51], [-2.95, 4.17, 8.6], [-1.48, 6.26, 8.6], [-2.95, 6.26, 10.68], [-1.48, 4.17, 10.68], [-2.95, 4.17, 12.77], [-1.48, 6.26, 12.77], [-2.95, 6.26, 14.86], [-1.48, 4.17, 14.86], [-2.95, 4.17, 16.94], [-1.48, 6.26, 16.94], [2.95, 2.09, 6.51], [-1.48, 8.35, 6.51], [-2.95, 8.35, 8.6], [-1.48, 10.43, 8.6], [2.95, 2.09, 10.68], [-1.48, 8.35, 10.68], [-2.95, 8.35, 12.77], [-1.48, 10.43, 12.77], [2.95, 2.09, 14.86], [-1.48, 8.35, 14.86], [-2.95, 8.35, 16.94], [-1.48, 10.43, 16.94], [0.0, 2.09, 6.51], [-4.43, 8.35, 6.51], [0.0, 0.0, 8.6], [1.48, 2.09, 8.6], [0.0, 2.09, 10.68], [-4.43, 8.35, 10.68], [0.0, 0.0, 12.77], [1.48, 2.09, 12.77], [0.0, 2.09, 14.86], [-4.43, 8.35, 14.86], [0.0, 0.0, 16.94], [1.48, 2.09, 16.94], [0.0, 6.26, 6.51], [1.48, 4.17, 6.51], [0.0, 4.17, 8.6], [1.48, 6.26, 8.6], [0.0, 6.26, 10.68], [1.48, 4.17, 10.68], [0.0, 4.17, 12.77], [1.48, 6.26, 12.77], [0.0, 6.26, 14.86], [1.48, 4.17, 14.86], [0.0, 4.17, 16.94], [1.48, 6.26, 16.94], [-0.0, 10.43, 6.51], [1.48, 8.35, 6.51], [0.0, 8.35, 8.6], [-4.43, 6.26, 8.6], [-0.0, 10.43, 10.68], [1.48, 8.35, 10.68], [0.0, 8.35, 12.77], [-4.43, 6.26, 12.77], [-0.0, 10.43, 14.86], [1.48, 8.35, 14.86], [0.0, 8.35, 16.94], [-4.43, 6.26, 16.94], [2.95, 6.26, 6.51], [4.43, 4.17, 6.51], [2.95, 4.17, 8.6], [4.43, 6.26, 8.6], [2.95, 6.26, 10.68], [4.43, 4.17, 10.68], [2.95, 4.17, 12.77], [4.43, 6.26, 12.77], [2.95, 6.26, 14.86], [4.43, 4.17, 14.86], [2.95, 4.17, 16.94], [4.43, 6.26, 16.94], [-1.8, 9.12, 34.45], [-1.32, 11.57, 33.25], [0.3, 9.29, 32.64], [2.07, 3.65, 32.17], [-2.16, 9.64, 31.49], [-0.46, 7.23, 30.96], [4.08, 3.93, 30.25], [0.08, 9.6, 29.6], [2.61, 6.02, 29.25], [-2.5, 10.12, 28.65], [0.06, 6.49, 28.34], [1.9, 3.9, 27.67], [0.61, 8.84, 27.0], [2.26, 6.51, 26.4], [3.92, 4.17, 25.81], [-0.32, 7.02, 25.13], [-1.43, 2.34, 24.46], [-1.8, 9.13, 24.09], [1.92, 6.98, 23.55], [4.49, 3.4, 23.26], [0.41, 9.05, 22.48], [2.11, 3.6, 21.92], [-2.08, 9.68, 21.21], [-0.49, 7.29, 20.51], [-0.76, 2.22, 19.08], [0.26, 9.66, 19.21], [4.47, 3.5, 19.24], [-4.75, 7.04, 34.45], [-4.27, 9.48, 33.25], [-2.65, 7.2, 32.64], [-0.88, 1.57, 32.17], [-5.11, 7.56, 31.49], [-3.42, 5.15, 30.96], [1.13, 1.84, 30.25], [-2.88, 7.52, 29.6], [-0.35, 3.94, 29.25], [-5.45, 8.03, 28.65], [-2.9, 4.41, 28.34], [-1.05, 1.81, 27.67], [-2.34, 6.75, 27.0], [-0.69, 4.42, 26.4], [0.96, 2.09, 25.81], [-3.27, 4.93, 25.13], [1.52, 4.43, 24.46], [-4.73, 7.02, 24.05], [-1.03, 4.9, 23.54], [1.55, 1.29, 23.26], [-2.47, 7.0, 22.47], [-0.82, 1.53, 21.9], [-5.09, 7.5, 21.16], [-3.38, 4.98, 20.74], [1.66, 3.87, 19.12], [-2.85, 7.02, 19.16], [-4.11, 9.39, 19.31]], "relaxed_positions_A": [[-2.95, 6.26, 6.51], [-1.48, 4.17, 6.51], [-2.95, 4.17, 8.6], [-1.48, 6.26, 8.6], [-2.95, 6.26, 10.68], [-1.48, 4.17, 10.68], [-2.95, 4.17, 12.77], [-1.47, 6.26, 12.77], [-2.94, 6.26, 14.85], [-1.48, 4.18, 14.85], [-2.94, 4.19, 17.09], [-1.48, 6.25, 16.92], [2.95, 2.09, 6.51], [-1.48, 8.35, 6.51], [-2.95, 8.35, 8.6], [-1.48, 10.43, 8.6], [2.95, 2.09, 10.68], [-1.48, 8.35, 10.68], [-2.95, 8.34, 12.76], [-1.47, 10.43, 12.76], [2.95, 2.1, 14.84], [-1.47, 8.35, 14.84], [-2.98, 8.36, 16.89], [-1.44, 10.39, 16.9], [0.0, 2.09, 6.51], [-4.43, 8.35, 6.51], [0.0, 0.0, 8.6], [1.48, 2.09, 8.6], [0.0, 2.09, 10.68], [-4.43, 8.35, 10.68], [0.0, -0.0, 12.76], [1.48, 2.09, 12.76], [0.0, 2.09, 14.82], [-4.43, 8.35, 14.84], [0.0, 0.01, 16.94], [1.46, 2.14, 16.88], [0.0, 6.26, 6.51], [1.48, 4.17, 6.51], [0.0, 4.17, 8.6], [1.48, 6.26, 8.6], [0.0, 6.26, 10.68], [1.48, 4.17, 10.68], [-0.0, 4.17, 12.77], [1.47, 6.26, 12.77], [0.0, 6.24, 14.88], [1.48, 4.17, 14.86], [-0.01, 4.13, 17.01], [1.48, 6.21, 17.03], [0.0, 10.43, 6.51], [1.48, 8.35, 6.51], [0.0, 8.35, 8.6], [-4.43, 6.26, 8.6], [0.0, 10.43, 10.68], [1.48, 8.35, 10.68], [0.0, 8.34, 12.77], [-4.42, 6.25, 12.77], [0.0, 10.43, 14.84], [1.48, 8.33, 14.89], [-0.02, 8.33, 16.94], [-4.4, 6.25, 16.91], [2.95, 6.26, 6.51], [4.43, 4.17, 6.51], [2.95, 4.17, 8.6], [4.43, 6.26, 8.6], [2.95, 6.26, 10.68], [4.43, 4.17, 10.68], [2.95, 4.18, 12.76], [4.42, 6.26, 12.76], [2.93, 6.26, 14.86], [4.43, 4.17, 14.82], [3.0, 4.19, 16.95], [4.43, 6.28, 16.79], [-1.8, 9.14, 34.54], [-1.31, 11.58, 33.33], [0.3, 9.3, 32.73], [2.07, 3.67, 32.26], [-2.16, 9.65, 31.58], [-0.46, 7.25, 31.05], [4.09, 3.94, 30.34], [0.08, 9.62, 29.69], [2.61, 6.04, 29.34], [-2.5, 10.13, 28.74], [0.06, 6.51, 28.43], [1.91, 3.91, 27.76], [0.61, 8.85, 27.08], [2.27, 6.52, 26.49], [3.92, 4.19, 25.9], [-0.32, 7.03, 25.22], [-1.42, 2.36, 24.55], [-1.8, 9.13, 24.18], [1.91, 7.0, 23.62], [4.49, 3.4, 23.32], [0.4, 9.07, 22.51], [2.12, 3.61, 21.98], [-2.09, 9.72, 21.28], [-0.51, 7.32, 20.48], [-0.79, 2.08, 19.12], [0.35, 9.69, 19.23], [4.46, 3.46, 19.25], [-4.75, 7.05, 34.54], [-4.26, 9.5, 33.33], [-2.65, 7.21, 32.73], [-0.88, 1.58, 32.26], [-5.11, 7.57, 31.58], [-3.41, 5.16, 31.05], [1.14, 1.86, 30.34], [-2.87, 7.53, 29.69], [-0.34, 3.95, 29.34], [-5.45, 8.04, 28.74], [-2.89, 4.42, 28.43], [-1.05, 1.82, 27.76], [-2.34, 6.76, 27.08], [-0.68, 4.43, 26.49], [0.97, 2.1, 25.9], [-3.27, 4.95, 25.22], [1.53, 4.44, 24.55], [-4.72, 7.03, 24.13], [-1.03, 4.93, 23.6], [1.54, 1.3, 23.31], [-2.46, 7.04, 22.49], [-0.82, 1.52, 21.94], [-5.08, 7.54, 21.24], [-3.32, 4.94, 20.79], [1.59, 4.02, 19.16], [-2.9, 6.93, 19.11], [-4.09, 9.41, 19.31]], "largest_force_eV_per_A": 0.078}, "notes_on_the_results": {"warnings": ["The joined cell has rearranged, moving an atom of Ti in Ti₅Te₄ by 2.7 Å, and another search could end elsewhere."]}, "run_times": ["structure search with the learned potential PET-MAD and D3 (126 atoms): 198 s on 16 vCPUs (AMD EPYC).", "r²SCAN+rVV10 relaxation of a slab in our DFT code, 3 runs (54 to 126 atoms): 42 to 2,902 s each on 16 vCPUs (AMD EPYC, Intel Xeon).", "r²SCAN+rVV10 single point of a slab in our DFT code (126 atoms): 6,182 s on 60 vCPUs (Intel Xeon).", "r²SCAN+rVV10 single point of a slab in our DFT code, 2 runs (54 to 72 atoms): 131 to 152 s each on 16 vCPUs (Intel Xeon)."]}